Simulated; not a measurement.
{"formula": "Ca2MgBi2", "space_group": "Cmc2_1", "property": "band gap under pressure", "method": {"name": "r²SCAN+rVV10, from cells of slightly less and more volume with the shape and atoms relaxed, at 0 K", "program": "dft", "known_error": "In our tests of r²SCAN on nine mostly stiff crystals without moments, the gap's dE/d ln V was on average 1.0 eV from the measured one and its dE/dP 7 meV per GPa, though a soft crystal's error per GPa can be many times that."}, "notes": ["The remaining notes are on the crystal's structure and ground state.", "The ground state's two gaps alone don't show whether spin–orbit coupling has inverted the bands.", "Without spin–orbit coupling, the gap in r²SCAN+rVV10 of a compound of Pb, Bi or Po can be far wider than the real one, as it is in PbTe and Bi₂Te₃.", "With spin–orbit coupling a gap in r²SCAN+rVV10 is usually too narrow, unless the bands are inverted, so it needn't be nearer the real one than the gap without."], "caution": "Some of these results are doubtful; see the notes after them.", "structure": {"cell": {"a": 4.726, "b": 17.624, "c": 7.444}, "sites": [["Ca", "4a", 0, 0.023, 0], ["Ca", "4a", 0, 0.1982, 0.3198], ["Mg", "4a", 0, 0.401, 0.1697], ["Bi", "4a", 0, 0.178, 0.7752], ["Bi", "4a", 0, 0.433, 0.7798]], "relaxed_in": "r²SCAN+rVV10", "starting_structure": "a calculated one from the Open Quantum Materials Database"}, "values": {"gap_slope_with_pressure_meV_per_GPa": -259, "gap_slope_with_log_volume_eV": 7.39, "least_direct_gap_slope_with_log_volume_eV": 5.9, "hydrostatic_bulk_modulus_GPa": 28.6}, "ground_state": {"method": "r²SCAN+rVV10", "program": "dft", "energy_above_hull_meV_per_atom": 0, "band_gap_eV": 0.6, "band_gap_with_spin_orbit_eV": 0.13, "magnetic_order": "none"}, "notes_on_the_results": {"notes": ["With 2% less and more volume (steps of 0.02 in ln V), and the shape and atoms relaxed, the pressure changes by +0.60 and −0.55 GPa, which is a bulk modulus of 28.6 GPa. Each 1% of volume changes a by 0.05%, b by 0.17% and c by 0.78%.", "The r²SCAN+rVV10 gap changes by −147 meV when squeezed and by +149 meV when stretched, so dE/d ln V is 7.39 eV and dE/dP is −258.6 meV per GPa.", "The least direct gap changes by −117 meV when squeezed and by +119 meV when stretched, so its dE/d ln V is 5.90 eV and its dE/dP is −206.6 meV per GPa.", "Spin–orbit coupling more than halves the gap in r²SCAN+rVV10, so these values, which leave it out, may be far off."]}, "run_times": {"this_property": ["r²SCAN+rVV10 relaxation in a fixed cell, 8 runs (10 atoms, 144 k-points): from 18 s to 26 s (both of those: 3 steps) on 16 vCPUs (AMD EPYC), summing to 2.9 min.", "r²SCAN+rVV10 single point with band energies, 3 runs (10 atoms, bands at 31 k-points): from 11 s to 12 s (both of those: 120 k-points) on 16 vCPUs (AMD EPYC), summing to 34 s.", "Together these used 55 vCPU-minutes."]}}